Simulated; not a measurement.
{"formula": "Zr4MoRu3", "space_group": "P4/mmm", "property": "electric field gradients and quadrupole couplings", "method": {"name": "r²SCAN", "program": "dft", "known_error": "In our tests on 74 crystals, none a known magnet or with a U, 83 quadrupole couplings lay typically 10% from the measured ones, but small ones can be far off, and in four salts with nearly degenerate d orbitals Fe's Mössbauer splittings were mostly 1.6 to 3 times too large."}, "notes": ["The gradients are for atoms at rest. Vzz is the tensor's principal value of largest size. A coupling is the size of eQVzz/h, for the isotope's tabulated quadrupole moment Q (Stone, IAEA, INDC(NDS)-0833, 2021). A site's number counts its element's sites in the structure's order.", "The gradients are those of the magnetic state, whose order, uneven filling of the orbitals or slight distortion can give a site a gradient or an asymmetry that the structure's symmetry forbids. Where it makes a site's atoms differ, the largest is given. An NQR line leaves out the hyperfine field of that order, which would split it."], "caution": "The crystal's structure or ground state is in some doubt; see the notes after the results.", "structure": {"cell": {"a": 3.269, "c": 13.2}, "sites": [["Zr", "2g", 0, 0, 0.1276], ["Zr", "2g", 0, 0, 0.3757], ["Mo", "1c", 0.5, 0.5, 0], ["Ru", "1d", 0.5, 0.5, 0.5], ["Ru", "2h", 0.5, 0.5, 0.2556]], "relaxed_in": "r²SCAN", "starting_structure": "a calculated one from the Alexandria database"}, "values": {"sites": {"Zr1": {"Vzz_1e21_V_per_m2": null}, "Zr2": {"Vzz_1e21_V_per_m2": 0.36, "asymmetry": 0.0, "isotope": "91Zr", "quadrupole_coupling_size_MHz": 1.55, "highest_NQR_line_MHz": 0.465}, "Mo": {"Vzz_1e21_V_per_m2": 5.34, "asymmetry": 0.01, "Vzz_axis": "along c", "isotope": "95Mo", "quadrupole_coupling_size_MHz": 2.84, "highest_NQR_line_MHz": 0.851}, "Ru1": {"Vzz_1e21_V_per_m2": null}, "Ru2": {"Vzz_1e21_V_per_m2": -1.99, "asymmetry": 0.01, "isotope": "101Ru", "quadrupole_coupling_size_MHz": 22.2, "highest_NQR_line_MHz": 6.65}}}, "ground_state": {"method": "r²SCAN", "program": "dft", "energy_above_hull_meV_per_atom": 42, "magnetic_order": "antiferromagnetic", "kind_of_order_is_decided_in_this_method": false}, "notes_on_the_results": {"notes": ["In 10²¹ V/m², Vzz comes out as −0.35 (asymmetry 0.13) at Zr1 and −1.1 (asymmetry 0.01) at Ru1. That isn't given as a value, since it changes much with the k-points.", "By Löwdin's projections, Mo's d orbitals hold 5.49 electrons, and dxy + dx²−y² − (dxz + dyz)/2 − dz² is +0.01, with z along the axis of Vzz. These counts move charge from anions to cations, so they compare only between sites with like neighbours, and to about 0.03 electron. A positive imbalance makes Vzz more positive, but uneven p orbitals, which aren't counted, often outweigh it.", "At Zr2 and Ru2, a coarser mesh of k-points may change the gradient by up to a quarter, or by 0.04 × 10²¹ V/m² where it is small.", "The remaining notes are on the crystal's structure and ground state.", "The magnetic order is undecided, since the lowest states are too close to rank with confidence. Only some starts reach its moments, and DFT often gives such a metal moments that the real one lacks, so this one's may not be real."]}, "run_times": {"this_property": ["r²SCAN single point with electric field gradients, 2 runs (16 atoms, spin-polarised): 45 s (704 k-points) and 63 s (320 k-points) on 16 vCPUs.", "r²SCAN single point (16 atoms, 392 k-points, spin-polarised): 1.9 min on 16 vCPUs (Intel Xeon).", "Together these used 59 vCPU-minutes."]}}